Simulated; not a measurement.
{"material": "amorphous Al₀.₈Sc₀.₂O₁.₅ on Ge", "family": "amorphous insulators on silicon, germanium and other cubic channels", "design": {"channel": "Ge", "host": "Al", "guest": "Sc", "share": 0.2, "nitrogen": 0}, "what": "one periodic stack of amorphous Al₀.₈Sc₀.₂O₁.₅ and Ge(001), with two interfaces", "formula": "Al48Sc12Ge88O106", "method": "A stack is periodic, with two abrupt interfaces on Ge(001), and has no native oxide, interlayer, hydrogen or fixed charge. The insulator has just enough extra anions to take the electrons of the faces' cut bonds. The insulator was melted and quenched between the faces by the learned potential PET-MAD, with every mass set to 25 u, under restraints that keep the channel whole, its back bonds free of anions, the anions apart and the film unpolarised. Then r²SCAN relaxed it for up to about eight steps at one k-point, with the channel's inner planes held, and lined up the two sides by the potentials at their atoms. The insulator's edges are medians over 6 cells of the glass alone, which PET-MAD quenched and r²SCAN relaxed. They are from PBE0 with 1/ε∞ of exact exchange, in one snapshot of PET-MAD's zero-point and 300 K vibrations. The channel's edges are HSE06's at r²SCAN's lattice, with the valence edge raised as spin–orbit coupling raises r²SCAN's. The code is our DFT code, but for the channel's lattice and spin–orbit shift and the glass's ε∞, which are VASP's.", "check_against_measurements": {"summary": "This method failed its check, against internal photoemission from one group on 12 channels and photoemission from seven groups on silicon. Between channels, a change in the insulator's conduction edge over the channel's valence edge was 0.68 eV off (root mean square), where 0.5 was allowed and predicting no change gives 0.70. A change of insulator was 0.69 eV off for electrons, against 0.64, and 0.87 for holes, against 0.92. Without silica, both were about twice as far off as predicting no change. Against internal photoemission, the conduction edges of insulators other than silica lay 0.5 eV too low on silicon, on average, and 0.5 eV too high on germanium. Barriers for holes were 0.7 eV too high on average, and Al₂O₃'s and HfO₂'s on silicon 0.9 to 2.3 eV too high. Nine of the alloy channels weren't compared, SiGe among them. The channel's gap, which the barrier for electrons subtracts, is unchecked, as are the density, the permittivity and the bonds.", "properties": {}}, "caveats": ["The potential feels no long-range field, and it sets where the ions near the interface end up, and so the interface's dipole. Melting eight pairs again in r²SCAN moved their mean barriers by up to 0.7 eV, and the standard errors leave that out.", "A stack has a gap if r²SCAN gives it over 0.3 eV at its one k-point. The others are averaged in, and the mean is unsound if they are the majority.", "By our own rule, a cell is partly crystallised if its cations' strongest Bragg peak is over half a perfect crystal's. Glassy ones have 0.15 to 0.4 of it, and some lie between.", "The hybrid's gaps of these glasses can miss those of real films by about 2 eV either way. Silica's is 9.9 eV against a measured 8.9 (Afanas'ev and Stesmans, 2000)."], "against_photoemission": "This very pair wasn't compared. In the check's Al₂O₃ on Ge, the insulator's conduction edge over the channel's valence edge is 0.58 eV above one group's measured value, and the barrier for holes is 0.48 eV above what follows from that group's gap of the insulator. This design may miss by another amount.", "this_stack": {"electron_barrier_ev": 2.521, "hole_barrier_ev": 3.844, "r2scan_gap_at_one_k_point_ev": 0.752}, "mean_of_all_stacks": {"electron_barrier_ev": 2.719, "hole_barrier_ev": 3.645, "percent_with_a_gap": 90.0}, "partly_crystallised": false, "strongest_bragg_peak_of_the_cations": 0.149, "mean_atom_of_the_channel_faces": {"bonds_to_insulator_anions": 2.062, "bonds_to_insulator_cations": 0.125, "bonds_along_the_face": 0.0, "share_with_under_four_bonds": 0.0}, "largest_force_left_ev_angstrom": 0.081, "quench_ps": 13.8, "structure_from_learned_potential": {"lattice_angstrom": [[11.361, 0.0, 0.0], [0.0, 11.361, 0.0], [0.0, 0.0, 32.142]], "sites_fractional": [["Ge", 0.9799, 0.9961, 0.4441], ["Ge", 0.2824, 0.2915, 0.4509], ["Ge", 0.9901, 0.4894, 0.4434], ["Ge", 0.2675, 0.7608, 0.4468], ["Ge", 0.4684, 0.9774, 0.4352], ["Ge", 0.7737, 0.2588, 0.4501], ["Ge", 0.4973, 0.5014, 0.4452], ["Ge", 0.7639, 0.7967, 0.4369], ["Ge", 0.1344, 0.379, 0.4011], ["Ge", 0.3647, 0.1373, 0.4013], ["Ge", 0.1258, 0.8776, 0.4035], ["Ge", 0.378, 0.629, 0.3992], ["Ge", 0.6294, 0.3741, 0.4039], ["Ge", 0.8745, 0.1283, 0.398], ["Ge", 0.6183, 0.8845, 0.3905], ["Ge", 0.8721, 0.6323, 0.4016], ["Ge", 0.0048, 0.2543, 0.3557], ["Ge", 0.2462, 0.0035, 0.3563], ["Ge", 0.0029, 0.7525, 0.3565], ["Ge", 0.2526, 0.5039, 0.3549], ["Ge", 0.5027, 0.2512, 0.3567], ["Ge", 0.7523, 0.0077, 0.3518], ["Ge", 0.4991, 0.7468, 0.3522], ["Ge", 0.7501, 0.5002, 0.3566], ["Ge", 0.125, 0.125, 0.3093], ["Ge", 0.375, 0.375, 0.3093], ["Ge", 0.125, 0.625, 0.3093], ["Ge", 0.375, 0.875, 0.3093], ["Ge", 0.625, 0.125, 0.3093], ["Ge", 0.875, 0.375, 0.3093], ["Ge", 0.625, 0.625, 0.3093], ["Ge", 0.875, 0.875, 0.3093], ["Ge", 0.0, 0.0, 0.2651], ["Ge", 0.25, 0.25, 0.2651], ["Ge", 0.0, 0.5, 0.2651], ["Ge", 0.25, 0.75, 0.2651], ["Ge", 0.5, 0.0, 0.2651], ["Ge", 0.75, 0.25, 0.2651], ["Ge", 0.5, 0.5, 0.2651], ["Ge", 0.75, 0.75, 0.2651], ["Ge", 0.125, 0.375, 0.2209], ["Ge", 0.375, 0.125, 0.2209], ["Ge", 0.125, 0.875, 0.2209], ["Ge", 0.375, 0.625, 0.2209], ["Ge", 0.625, 0.375, 0.2209], ["Ge", 0.875, 0.125, 0.2209], ["Ge", 0.625, 0.875, 0.2209], ["Ge", 0.875, 0.625, 0.2209], ["Ge", 0.0, 0.25, 0.1767], ["Ge", 0.25, 0.0, 0.1767], ["Ge", 0.0, 0.75, 0.1767], ["Ge", 0.25, 0.5, 0.1767], ["Ge", 0.5, 0.25, 0.1767], ["Ge", 0.75, 0.0, 0.1767], ["Ge", 0.5, 0.75, 0.1767], ["Ge", 0.75, 0.5, 0.1767], ["Ge", 0.125, 0.125, 0.1325], ["Ge", 0.375, 0.375, 0.1325], ["Ge", 0.125, 0.625, 0.1325], ["Ge", 0.375, 0.875, 0.1325], ["Ge", 0.625, 0.125, 0.1325], ["Ge", 0.875, 0.375, 0.1325], ["Ge", 0.625, 0.625, 0.1325], ["Ge", 0.875, 0.875, 0.1325], ["Ge", 0.0056, 0.9964, 0.0891], ["Ge", 0.2572, 0.2481, 0.0877], ["Ge", 0.0028, 0.4954, 0.088], ["Ge", 0.2584, 0.7417, 0.086], ["Ge", 0.5014, 0.9997, 0.0879], ["Ge", 0.7599, 0.2428, 0.0879], ["Ge", 0.5033, 0.4974, 0.0854], ["Ge", 0.7531, 0.7454, 0.0905], ["Ge", 0.1399, 0.3796, 0.0447], ["Ge", 0.3799, 0.1225, 0.0415], ["Ge", 0.1331, 0.8751, 0.0458], ["Ge", 0.3839, 0.6215, 0.0367], ["Ge", 0.6432, 0.3744, 0.0448], ["Ge", 0.8883, 0.1188, 0.0432], ["Ge", 0.6385, 0.8775, 0.048], ["Ge", 0.8652, 0.6127, 0.0468], ["Ge", 0.0306, 0.2388, 0.0043], ["Ge", 0.2333, 0.0156, 0.9982], ["Ge", 0.9913, 0.7474, 0.0103], ["Ge", 0.2708, 0.4735, 0.9901], ["Ge", 0.5427, 0.2248, 0.0055], ["Ge", 0.7764, 0.9751, 0.0004], ["Ge", 0.5013, 0.781, 0.0025], ["Ge", 0.7292, 0.5184, 0.9942], ["O", 0.7887, 0.5409, 0.5215], ["Al", 0.1062, 0.9785, 0.6741], ["O", 0.7173, 0.8135, 0.6967], ["O", 0.7841, 0.1814, 0.9047], ["Al", 0.0866, 0.3765, 0.9226], ["O", 0.5021, 0.0896, 0.8194], ["Al", 0.1329, 0.6031, 0.526], ["O", 0.1672, 0.9198, 0.7921], ["O", 0.0392, 0.2868, 0.541], ["Sc", 0.4512, 0.3424, 0.9186], ["O", 0.3776, 0.8684, 0.4606], ["O", 0.8757, 0.7002, 0.8908], ["Al", 0.6695, 0.1267, 0.9392], ["Sc", 0.9869, 0.7666, 0.61], ["O", 0.5723, 0.2542, 0.951], ["O", 0.8676, 0.2129, 0.6447], ["O", 0.2058, 0.8, 0.9011], ["O", 0.2153, 0.686, 0.49], ["Al", 0.533, 0.634, 0.928], ["Al", 0.8612, 0.539, 0.9011], ["O", 0.914, 0.4779, 0.7602], ["Al", 0.6589, 0.243, 0.7186], ["Al", 0.4547, 0.6444, 0.7176], ["Al", 0.9258, 0.6314, 0.7701], ["Al", 0.3663, 0.2989, 0.6283], ["Al", 0.6142, 0.9029, 0.6694], ["Al", 0.8587, 0.0313, 0.8954], ["Al", 0.7862, 0.565, 0.58], ["O", 0.2033, 0.3901, 0.7627], ["O", 0.7697, 0.2298, 0.5058], ["O", 0.5773, 0.2764, 0.8711], ["Sc", 0.7306, 0.6579, 0.6635], ["Al", 0.0498, 0.3954, 0.7499], ["Sc", 0.2777, 0.463, 0.7087], ["O", 0.542, 0.6222, 0.6726], ["O", 0.7684, 0.9943, 0.944], ["Al", 0.5333, 0.4344, 0.7718], ["Al", 0.1917, 0.322, 0.5471], ["O", 0.9941, 0.3239, 0.9612], ["O", 0.5593, 0.0197, 0.4766], ["Al", 0.6153, 0.5369, 0.8602], ["O", 0.9594, 0.0888, 0.8563], ["O", 0.3251, 0.3014, 0.6824], ["O", 0.9947, 0.2764, 0.7189], ["O", 0.6778, 0.7796, 0.484], ["O", 0.9887, 0.1001, 0.7814], ["O", 0.4263, 0.8764, 0.8849], ["O", 0.8159, 0.7308, 0.7943], ["Al", 0.7085, 0.7608, 0.7505], ["O", 0.5243, 0.8257, 0.5449], ["Al", 0.9372, 0.2057, 0.8194], ["O", 0.137, 0.2643, 0.8919], ["Al", 0.6724, 0.641, 0.5122], ["O", 0.7045, 0.698, 0.5627], ["Al", 0.8549, 0.7943, 0.8441], ["O", 0.8206, 0.4166, 0.6798], ["O", 0.0404, 0.7091, 0.9594], ["O", 0.4309, 0.431, 0.6121], ["O", 0.6597, 0.2005, 0.5876], ["O", 0.886, 0.3728, 0.4582], ["O", 0.6578, 0.9145, 0.7727], ["O", 0.0423, 0.9289, 0.6288], ["O", 0.7517, 0.4527, 0.8733], ["Sc", 0.3092, 0.8722, 0.8377], ["O", 0.6635, 0.3832, 0.7444], ["O", 0.325, 0.0987, 0.7407], ["Al", 0.4483, 0.8042, 0.5909], ["O", 0.0174, 0.338, 0.8099], ["O", 0.2704, 0.2585, 0.5892], ["Sc", 0.7442, 0.3369, 0.6241], ["Al", 0.9321, 0.1353, 0.7304], ["O", 0.4157, 0.6473, 0.5959], ["Al", 0.2657, 0.9529, 0.7505], ["O", 0.6653, 0.5189, 0.6154], ["O", 0.2432, 0.522, 0.6451], ["O", 0.5911, 0.5226, 0.809], ["O", 0.1794, 0.0174, 0.8631], ["O", 0.6537, 0.1072, 0.9954], ["Al", 0.5154, 0.8812, 0.7518], ["O", 0.4288, 0.3319, 0.792], ["O", 0.6226, 0.6815, 0.8828], ["O", 0.2218, 0.4851, 0.5528], ["O", 0.4333, 0.1513, 0.6386], ["O", 0.3766, 0.6757, 0.9273], ["Al", 0.3359, 0.1454, 0.6872], ["O", 0.8275, 0.5242, 0.9528], ["O", 0.392, 0.398, 0.4633], ["Sc", 0.8981, 0.3902, 0.5251], ["Al", 0.9494, 0.3256, 0.6673], ["O", 0.869, 0.8316, 0.9841], ["Al", 0.0524, 0.9972, 0.821], ["O", 0.2173, 0.0798, 0.6622], ["O", 0.8281, 0.871, 0.6075], ["O", 0.2381, 0.7141, 0.8301], ["O", 0.7777, 0.1542, 0.738], ["O", 0.1243, 0.1253, 0.9856], ["O", 0.0662, 0.6789, 0.566], ["O", 0.0987, 0.5, 0.7099], ["Al", 0.5197, 0.5556, 0.624], ["Sc", 0.8837, 0.0306, 0.6289], ["O", 0.44, 0.499, 0.7353], ["O", 0.572, 0.7832, 0.9514], ["O", 0.2983, 0.6643, 0.7147], ["O", 0.7748, 0.914, 0.8663], ["O", 0.998, 0.8484, 0.8312], ["O", 0.974, 0.0344, 0.694], ["Sc", 0.6074, 0.8685, 0.8972], ["O", 0.5546, 0.5672, 0.4896], ["Al", 0.5989, 0.9059, 0.5091], ["Al", 0.1022, 0.7479, 0.8051], ["Al", 0.5032, 0.1396, 0.8706], ["O", 0.549, 0.7283, 0.7503], ["O", 0.1869, 0.8846, 0.7091], ["Al", 0.0199, 0.1277, 0.5389], ["O", 0.3723, 0.1893, 0.8938], ["O", 0.0199, 0.6065, 0.8174], ["O", 0.3452, 0.9081, 0.6017], ["O", 0.5794, 0.0459, 0.9039], ["Al", 0.4164, 0.1739, 0.7822], ["O", 0.0751, 0.6913, 0.6625], ["O", 0.6926, 0.9758, 0.5457], ["Sc", 0.6727, 0.0878, 0.7868], ["O", 0.2426, 0.2572, 0.5007], ["O", 0.3851, 0.8952, 0.78], ["Al", 0.5915, 0.1455, 0.6333], ["O", 0.888, 0.1012, 0.568], ["O", 0.5527, 0.1691, 0.7495], ["O", 0.1977, 0.4872, 0.9382], ["O", 0.0527, 0.7193, 0.7524], ["O", 0.8419, 0.4144, 0.5818], ["Al", 0.0628, 0.4659, 0.8378], ["O", 0.9804, 0.9289, 0.9152], ["O", 0.8601, 0.6384, 0.623], ["O", 0.2425, 0.9758, 0.944], ["O", 0.1387, 0.0624, 0.5613], ["O", 0.6794, 0.0295, 0.6493], ["O", 0.4934, 0.9305, 0.7017], ["Al", 0.7295, 0.2913, 0.8684], ["O", 0.0055, 0.0825, 0.4868], ["Al", 0.7872, 0.4669, 0.729], ["O", 0.7822, 0.2238, 0.8219], ["Al", 0.694, 0.8456, 0.5814], ["Al", 0.3414, 0.8371, 0.9315], ["O", 0.2727, 0.2025, 0.8174], ["O", 0.594, 0.5681, 0.9741], ["O", 0.3807, 0.8671, 0.9848], ["Al", 0.0903, 0.535, 0.6555], ["O", 0.0359, 0.4074, 0.6357], ["O", 0.7767, 0.623, 0.7277], ["Al", 0.745, 0.1251, 0.5485], ["Al", 0.2345, 0.17, 0.8698], ["Al", 0.2787, 0.3584, 0.808], ["O", 0.5857, 0.821, 0.6228], ["O", 0.3781, 0.3703, 0.9749], ["Sc", 0.2638, 0.0571, 0.5983], ["Al", 0.3081, 0.53, 0.5962], ["O", 0.2204, 0.4629, 0.8455], ["O", 0.0316, 0.5119, 0.4967], ["O", 0.9988, 0.4705, 0.8885], ["Sc", 0.2477, 0.6204, 0.89], ["O", 0.8707, 0.8904, 0.4596], ["Al", 0.1551, 0.7262, 0.7082], ["Al", 0.133, 0.9366, 0.9082], ["O", 0.5017, 0.4994, 0.8969], ["O", 0.6217, 0.2649, 0.6672], ["Al", 0.9302, 0.789, 0.9336]]}, "structure_after_r2scan": {"lattice_angstrom": [[11.361, 0.0, 0.0], [0.0, 11.361, 0.0], [0.0, 0.0, 32.142]], "sites_fractional": [["Ge", 0.9771, 0.9921, 0.4418], ["Ge", 0.2788, 0.2903, 0.4482], ["Ge", 0.9859, 0.4871, 0.4413], ["Ge", 0.2671, 0.7582, 0.4451], ["Ge", 0.4669, 0.9757, 0.4336], ["Ge", 0.7723, 0.2565, 0.4473], ["Ge", 0.4952, 0.4976, 0.4427], ["Ge", 0.7613, 0.7942, 0.4346], ["Ge", 0.1314, 0.3793, 0.3999], ["Ge", 0.3632, 0.1355, 0.4005], ["Ge", 0.1258, 0.8758, 0.4032], ["Ge", 0.3774, 0.6272, 0.3983], ["Ge", 0.6282, 0.3718, 0.4028], ["Ge", 0.8741, 0.1255, 0.3967], ["Ge", 0.6163, 0.8835, 0.3895], ["Ge", 0.8697, 0.6303, 0.4006], ["Ge", 0.0034, 0.2533, 0.3545], ["Ge", 0.2456, 0.0015, 0.3554], ["Ge", 0.0021, 0.7518, 0.3558], ["Ge", 0.2518, 0.503, 0.3538], ["Ge", 0.5015, 0.2495, 0.3558], ["Ge", 0.7508, 0.0062, 0.3508], ["Ge", 0.4978, 0.7455, 0.3512], ["Ge", 0.7492, 0.4982, 0.3555], ["Ge", 0.125, 0.125, 0.3093], ["Ge", 0.375, 0.375, 0.3093], ["Ge", 0.125, 0.625, 0.3093], ["Ge", 0.375, 0.875, 0.3093], ["Ge", 0.625, 0.125, 0.3093], ["Ge", 0.875, 0.375, 0.3093], ["Ge", 0.625, 0.625, 0.3093], ["Ge", 0.875, 0.875, 0.3093], ["Ge", 0.0, 0.0, 0.2651], ["Ge", 0.25, 0.25, 0.2651], ["Ge", 0.0, 0.5, 0.2651], ["Ge", 0.25, 0.75, 0.2651], ["Ge", 0.5, 0.0, 0.2651], ["Ge", 0.75, 0.25, 0.2651], ["Ge", 0.5, 0.5, 0.2651], ["Ge", 0.75, 0.75, 0.2651], ["Ge", 0.125, 0.375, 0.2209], ["Ge", 0.375, 0.125, 0.2209], ["Ge", 0.125, 0.875, 0.2209], ["Ge", 0.375, 0.625, 0.2209], ["Ge", 0.625, 0.375, 0.2209], ["Ge", 0.875, 0.125, 0.2209], ["Ge", 0.625, 0.875, 0.2209], ["Ge", 0.875, 0.625, 0.2209], ["Ge", 0.0, 0.25, 0.1767], ["Ge", 0.25, 0.0, 0.1767], ["Ge", 0.0, 0.75, 0.1767], ["Ge", 0.25, 0.5, 0.1767], ["Ge", 0.5, 0.25, 0.1767], ["Ge", 0.75, 0.0, 0.1767], ["Ge", 0.5, 0.75, 0.1767], ["Ge", 0.75, 0.5, 0.1767], ["Ge", 0.125, 0.125, 0.1325], ["Ge", 0.375, 0.375, 0.1325], ["Ge", 0.125, 0.625, 0.1325], ["Ge", 0.375, 0.875, 0.1325], ["Ge", 0.625, 0.125, 0.1325], ["Ge", 0.875, 0.375, 0.1325], ["Ge", 0.625, 0.625, 0.1325], ["Ge", 0.875, 0.875, 0.1325], ["Ge", 0.0029, 0.9982, 0.0887], ["Ge", 0.2558, 0.2488, 0.0874], ["Ge", 0.0003, 0.4966, 0.0879], ["Ge", 0.2556, 0.7428, 0.0856], ["Ge", 0.4997, 0.0003, 0.0875], ["Ge", 0.7565, 0.2447, 0.0875], ["Ge", 0.4999, 0.4987, 0.0854], ["Ge", 0.7507, 0.7471, 0.09], ["Ge", 0.1329, 0.3767, 0.0443], ["Ge", 0.3742, 0.1205, 0.0402], ["Ge", 0.1273, 0.8738, 0.0446], ["Ge", 0.3774, 0.6194, 0.0355], ["Ge", 0.6359, 0.3739, 0.0437], ["Ge", 0.8814, 0.1174, 0.0421], ["Ge", 0.6317, 0.875, 0.0462], ["Ge", 0.8606, 0.6122, 0.0457], ["Ge", 0.0246, 0.2356, 0.0037], ["Ge", 0.2262, 0.0136, 0.9972], ["Ge", 0.9842, 0.7479, 0.0089], ["Ge", 0.2623, 0.4698, 0.9894], ["Ge", 0.5362, 0.223, 0.0048], ["Ge", 0.7695, 0.9732, 0.9993], ["Ge", 0.4917, 0.7787, 0.0011], ["Ge", 0.7202, 0.5195, 0.9935], ["O", 0.7863, 0.5383, 0.5191], ["Al", 0.0926, 0.9768, 0.6717], ["O", 0.705, 0.8165, 0.6952], ["O", 0.7706, 0.1787, 0.9026], ["Al", 0.0756, 0.3758, 0.9217], ["O", 0.4881, 0.0899, 0.817], ["Al", 0.1272, 0.6005, 0.5239], ["O", 0.1523, 0.9226, 0.7903], ["O", 0.0329, 0.2822, 0.5388], ["Sc", 0.4401, 0.3382, 0.9173], ["O", 0.3802, 0.863, 0.459], ["O", 0.8631, 0.6975, 0.8891], ["Al", 0.6577, 0.1231, 0.9379], ["Sc", 0.9764, 0.7637, 0.6077], ["O", 0.5624, 0.2519, 0.9499], ["O", 0.8551, 0.2099, 0.642], ["O", 0.1933, 0.7983, 0.8994], ["O", 0.2113, 0.6837, 0.4882], ["Al", 0.5216, 0.6312, 0.9267], ["Al", 0.8481, 0.5366, 0.8996], ["O", 0.8983, 0.476, 0.7567], ["Al", 0.6431, 0.2438, 0.7156], ["Al", 0.4405, 0.6425, 0.7152], ["Al", 0.9082, 0.6291, 0.7671], ["Al", 0.3537, 0.297, 0.6266], ["Al", 0.6009, 0.9028, 0.6675], ["Al", 0.8456, 0.0281, 0.8936], ["Al", 0.7786, 0.5612, 0.5778], ["O", 0.1868, 0.3879, 0.7608], ["O", 0.7648, 0.2274, 0.5029], ["O", 0.5633, 0.2735, 0.8695], ["Sc", 0.7169, 0.6652, 0.6594], ["Al", 0.034, 0.3934, 0.7474], ["Sc", 0.2631, 0.4604, 0.707], ["O", 0.5302, 0.6186, 0.6709], ["O", 0.7595, 0.9938, 0.943], ["Al", 0.5182, 0.4332, 0.7697], ["Al", 0.1846, 0.3192, 0.5442], ["O", 0.9862, 0.3219, 0.9609], ["O", 0.5567, 0.0178, 0.4753], ["Al", 0.6024, 0.5335, 0.8586], ["O", 0.9441, 0.0859, 0.854], ["O", 0.3112, 0.2985, 0.6802], ["O", 0.9805, 0.2738, 0.7163], ["O", 0.6733, 0.7771, 0.4816], ["O", 0.9702, 0.0976, 0.7789], ["O", 0.4124, 0.8753, 0.8823], ["O", 0.7995, 0.7294, 0.7921], ["Al", 0.6941, 0.7609, 0.7483], ["O", 0.5251, 0.8259, 0.5452], ["Al", 0.9204, 0.2032, 0.8172], ["O", 0.1251, 0.2651, 0.89], ["Al", 0.6709, 0.6383, 0.5096], ["O", 0.7017, 0.6954, 0.5601], ["Al", 0.8399, 0.7909, 0.8422], ["O", 0.8058, 0.4113, 0.6771], ["O", 0.0294, 0.708, 0.9576], ["O", 0.4196, 0.4286, 0.6104], ["O", 0.6499, 0.1969, 0.5843], ["O", 0.8828, 0.3707, 0.456], ["O", 0.6413, 0.915, 0.7708], ["O", 0.0308, 0.9281, 0.6259], ["O", 0.7392, 0.4497, 0.8716], ["Sc", 0.2909, 0.8704, 0.8359], ["O", 0.647, 0.3844, 0.741], ["O", 0.3103, 0.0977, 0.7387], ["Al", 0.4411, 0.8005, 0.5895], ["O", 0.9996, 0.3363, 0.8084], ["O", 0.2605, 0.2554, 0.5868], ["Sc", 0.7315, 0.3344, 0.6213], ["Al", 0.9156, 0.1335, 0.7276], ["O", 0.4054, 0.6451, 0.5941], ["Al", 0.25, 0.9526, 0.7488], ["O", 0.6545, 0.5184, 0.6124], ["O", 0.2305, 0.5187, 0.643], ["O", 0.5748, 0.5198, 0.8076], ["O", 0.1648, 0.0163, 0.8619], ["O", 0.6417, 0.103, 0.9939], ["Al", 0.4994, 0.8799, 0.7498], ["O", 0.4124, 0.332, 0.7896], ["O", 0.6096, 0.6787, 0.8807], ["O", 0.2138, 0.4821, 0.5507], ["O", 0.4201, 0.1492, 0.6362], ["O", 0.365, 0.6733, 0.9245], ["Al", 0.3225, 0.1426, 0.6851], ["O", 0.8165, 0.525, 0.9514], ["O", 0.3887, 0.3958, 0.4603], ["Sc", 0.8922, 0.3868, 0.5228], ["Al", 0.936, 0.3234, 0.6647], ["O", 0.8602, 0.8316, 0.9831], ["Al", 0.0357, 0.995, 0.8188], ["O", 0.2045, 0.077, 0.6596], ["O", 0.8157, 0.8658, 0.6071], ["O", 0.2194, 0.7122, 0.8282], ["O", 0.7611, 0.1538, 0.7347], ["O", 0.1193, 0.1245, 0.9837], ["O", 0.0598, 0.6748, 0.5644], ["O", 0.0848, 0.4979, 0.7075], ["Al", 0.5091, 0.5523, 0.6223], ["Sc", 0.8715, 0.028, 0.6269], ["O", 0.4252, 0.4976, 0.7331], ["O", 0.5599, 0.7814, 0.9491], ["O", 0.2842, 0.6635, 0.7129], ["O", 0.761, 0.9105, 0.8649], ["O", 0.9823, 0.8455, 0.8287], ["O", 0.9597, 0.0321, 0.6914], ["Sc", 0.5926, 0.8648, 0.8947], ["O", 0.5539, 0.5638, 0.4868], ["Al", 0.596, 0.9026, 0.5069], ["Al", 0.0838, 0.742, 0.8034], ["Al", 0.4898, 0.1359, 0.8688], ["O", 0.535, 0.7273, 0.7477], ["O", 0.1717, 0.8837, 0.7074], ["Al", 0.0133, 0.1232, 0.5364], ["O", 0.3592, 0.1854, 0.892], ["O", 0.0009, 0.6029, 0.8151], ["O", 0.3411, 0.9076, 0.5993], ["O", 0.5677, 0.0432, 0.9022], ["Al", 0.4008, 0.1741, 0.7802], ["O", 0.0643, 0.6902, 0.6602], ["O", 0.6905, 0.9724, 0.5433], ["Sc", 0.6562, 0.0888, 0.784], ["O", 0.2378, 0.2564, 0.4981], ["O", 0.3688, 0.8924, 0.7779], ["Al", 0.5781, 0.1436, 0.6298], ["O", 0.8815, 0.0977, 0.5658], ["O", 0.5364, 0.1711, 0.7468], ["O", 0.1876, 0.4862, 0.9373], ["O", 0.0373, 0.7168, 0.7503], ["O", 0.8305, 0.4096, 0.5792], ["Al", 0.0463, 0.4636, 0.8363], ["O", 0.968, 0.9258, 0.9132], ["O", 0.8511, 0.6335, 0.6214], ["O", 0.2319, 0.9721, 0.9427], ["O", 0.1338, 0.0566, 0.5571], ["O", 0.6643, 0.0268, 0.6454], ["O", 0.4799, 0.93, 0.6995], ["Al", 0.7152, 0.2881, 0.8666], ["O", 0.9961, 0.0817, 0.4843], ["Al", 0.7714, 0.4671, 0.7255], ["O", 0.7652, 0.22, 0.8198], ["Al", 0.6832, 0.8421, 0.579], ["Al", 0.3299, 0.8345, 0.9295], ["O", 0.2585, 0.2012, 0.8157], ["O", 0.5844, 0.5671, 0.973], ["O", 0.3705, 0.8631, 0.9828], ["Al", 0.0772, 0.5334, 0.6532], ["O", 0.0221, 0.4063, 0.6334], ["O", 0.764, 0.6239, 0.7244], ["Al", 0.7392, 0.1227, 0.5457], ["Al", 0.2207, 0.1683, 0.8682], ["Al", 0.2626, 0.3575, 0.8063], ["O", 0.5789, 0.8116, 0.6223], ["O", 0.3678, 0.3665, 0.9735], ["Sc", 0.2546, 0.0546, 0.5958], ["Al", 0.2973, 0.5281, 0.5946], ["O", 0.2044, 0.4633, 0.8432], ["O", 0.0276, 0.5088, 0.4945], ["O", 0.987, 0.4701, 0.8877], ["Sc", 0.2325, 0.618, 0.8889], ["O", 0.8689, 0.8858, 0.4572], ["Al", 0.1412, 0.7251, 0.7065], ["Al", 0.1208, 0.9351, 0.9072], ["O", 0.4922, 0.4957, 0.8963], ["O", 0.6073, 0.2624, 0.6638], ["Al", 0.9176, 0.7864, 0.9322]]}, "definitions": "The barrier for holes is the channel's valence edge less the insulator's, and that for electrons is the insulator's conduction edge less the channel's. By our own rule, the glass's valence edge passes over one filled level for every 20 anions, which in oxides usually puts it 0.2 to 0.7 eV under the highest, and with nitrogen can put it further. Its conduction edge passes over up to as many empty levels that are spread over fewer than ten atoms.", "run_times": ["r²SCAN and HSE06 on the channel's crystal in our DFT code (8 atoms): 44 s on 16 vCPUs (Intel Xeon).", "melt, quench and vibrations of the glass with PET-MAD, 6 runs (125 atoms): 2,991 to 3,122 s each on 4 vCPUs (AMD EPYC).", "r²SCAN relaxation of the glass in our DFT code, 6 runs (125 atoms): 108 to 453 s each on 16 vCPUs (AMD EPYC, Intel Xeon).", "levels of the glass in our DFT code, once with HSE06 and twice with dielectric-dependent PBE0, 6 runs (125 atoms): 178 to 411 s each on 16 vCPUs (AMD EPYC, Intel Xeon).", "melt and quench of the insulator on the channel with PET-MAD, 10 runs (254 atoms): 588 to 1,617 s each on 16 vCPUs (AMD EPYC, Intel Xeon).", "r²SCAN relaxation of the stack in our DFT code, 10 runs (254 atoms): 289 to 778 s each on 16 vCPUs (AMD EPYC, Intel Xeon)."]}